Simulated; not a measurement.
{"formula": "Cs4TlBr5", "space_group": "I4", "property": "effective masses", "method": {"name": "r²SCAN+rVV10 without spin–orbit coupling or phonons, as the bare bands' conductivity masses, averaged over each edge's carriers at 300 K", "program": "The DFT code and BoltzTraP2 26.3.1", "known_error": "Without spin–orbit coupling, masses in compounds of Tl, Pb, Bi, Po or At can be far off, and in our tests on two lead chalcogenides were about four times the measured ones or more."}, "notes": ["A carrier's mass is the harmonic mean over directions.", "The distance to the next band is the least at one k-point, among the states within 0.1 eV of the edge.", "Spin–orbit coupling on its heavy atoms can change the masses markedly.", "Values are capped at 50 mₑ. A heavier mass is only rough, and the interpolation's noise can make it far too light.", "Coordinates of k are in the reciprocal axes of the conventional cell.", "The remaining notes are on the crystal's structure and ground state.", "Without spin–orbit coupling, the gap in r²SCAN+rVV10 of a halide of Tl or Pb is typically about 10% too narrow.", "With spin–orbit coupling a gap in r²SCAN+rVV10 is usually too narrow, so it needn't be nearer the real one than the gap without."], "structure": {"cell": {"a": 11.192, "c": 7.144}, "sites": [["Cs", "8c", 0.0954, 0.299, 0], ["Tl", "2a", 0, 0, 0.5017], ["Br", "2a", 0, 0, 0.0569], ["Br", "8c", 0.0954, 0.2854, 0.5001]], "relaxed_in": "r²SCAN+rVV10", "starting_structure": "a calculated one from the Alexandria database"}, "values": {"electron_mass_mₑ": 0.75, "electron_masses_by_direction_mₑ": {"in the ab plane": "over 50", "along c": 0.25}, "electron_density_of_states_mass_mₑ": 4.4, "effective_density_of_conduction_states_at_300_K_per_cm3": 2.3e+20, "conduction_bottom_at": "near k = (0.02, 0, 0.49)", "distance_to_the_next_conduction_band_eV": 0.53, "hole_mass_mₑ": 2.3, "hole_masses_by_direction_mₑ": {"in the ab plane": "over 50", "along c": 0.8}, "hole_density_of_states_mass_mₑ": 6.5, "effective_density_of_valence_states_at_300_K_per_cm3": 4.2e+20, "valence_top_at": "zone-boundary point k = (0.5, 0.5, 0.5)", "distance_to_the_next_valence_band_eV": 0.63}, "ground_state": {"method": "r²SCAN+rVV10", "program": "dft", "energy_above_hull_meV_per_atom": 48, "magnetic_order": "none"}, "notes_on_the_results": {"notes": ["Electrons, whose edge lies at a point near k = (0.02, 0, 0.49): 57 mₑ in the ab plane and 0.25 along c, with a harmonic mean of 0.75. Their density-of-states mass, with all bands and valleys, is 4.44 mₑ. At the edge's own wavevector, the next band lies 0.76 eV higher. Among the states within 0.1 eV of the edge, that vertical distance falls to about 0.53 eV.", "Holes, whose edge lies at the zone-boundary point k = (0.5, 0.5, 0.5): 51 mₑ in the ab plane and 0.80 along c, with a harmonic mean of 2.32. Their density-of-states mass, with all bands and valleys, is 6.54 mₑ. At the edge's own wavevector, the next band lies 0.80 eV lower. Among the states within 0.1 eV of the edge, that vertical distance falls to about 0.63 eV."]}, "run_times": {"this_property": ["r²SCAN+rVV10 single point with band energies, 2 runs (10 atoms, 24 k-points): 15 s (bands at 1 k-point) and 29 s (bands at 28 k-points) on 4 vCPUs (Intel Xeon).", "r²SCAN+rVV10 single point with band energies, 5 runs (10 atoms, 24 k-points): from 11 s (bands at 257 k-points) to 53 s (bands at 320 k-points) on 16 vCPUs, summing to 2.2 min.", "BoltzTraP2, band interpolation and Boltzmann transport (10 atoms, 2 bands, 691 irreducible k-points): 13 s on 4 vCPUs (AMD EPYC).", "Together these used 39 vCPU-minutes."]}}